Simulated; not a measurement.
{"formula": "SrMgTiPt2", "space_group": "I-4m2", "property": "relaxed structure and formation energy", "method": {"name": "r²SCAN", "program": "our DFT code", "known_error": "On alloys and other crystals with few anions or none in our tests, it missed measured formation enthalpies by 0.05 eV per atom and volumes by 1.5% on average. Its competing phases and elements may have used any of our builds. Put on one zero, their energies agreed within 0.13 meV per atom in nine of ten, but about one magnetic run in fifty ended in another state."}, "notes": ["A learned potential took the relaxation's first steps, and DFT finished it. No distortion of lower symmetry was looked for, except any that an order of spins or orbitals brings, so the crystal may be unstable against one.", "The values with spin–orbit coupling rest on a further run, with no atom moved. All the others leave it out. In our tests on six compounds, our DFT code and VASP differed by 0.01 eV per atom on average in the coupling's effect on the formation energy.", "The hull is built from a list of measured and predicted phases of these elements, in the same method. Most of those were relaxed by a learned potential and then loosely by DFT, which in a few left the potential's cell as it was.", "In our tests the cohesive energies of 22 transition metals missed by 0.4 eV per atom on average, and a compound carries its elements' errors in proportion.", "The states at the Fermi level are averaged over about 0.1 eV.", "Our list of phases has no other structure of this formula, so none was compared."], "values": {"formation_energy_eV_per_atom": -0.818, "energy_above_hull_meV_per_atom": 63, "cohesive_energy_eV_per_atom": 4.73, "band_gap_eV": 0.0, "states_at_fermi_level_per_eV_per_atom": 0.78, "unenhanced_sommerfeld_coefficient_mJ_per_K2_per_mol_of_atoms": 1.84, "density_g_per_cm3": 8.64, "volume_Å3_per_atom": 21.13, "magnetic_order": "none", "list_of_orders": [{"order": "parallel spins", "energy_meV_per_magnetic_atom": -1.0}, {"order": "no moments", "energy_meV_per_magnetic_atom": 0}], "formation_energy_with_spin_orbit_eV_per_atom": -0.804, "band_gap_with_spin_orbit_eV": 0.0, "states_at_fermi_level_with_spin_orbit_per_eV_per_atom": 0.73, "dimensions_of_bonding": 3, "is_polar": false, "nearest_neighbours_Å": {"Mg–Pt": 2.62, "Ti–Pt": 2.62, "Sr–Pt": 3.33}, "neighbours": {"Sr": "8 Pt at 3.33 Å, 4 Mg at 3.58 Å and 4 Ti at 3.58 Å", "Mg": "4 Pt at 2.62 Å, 4 Ti at 3.04 Å and 4 Sr at 3.58 Å [distorted cuboctahedron]", "Ti": "4 Pt at 2.62 Å, 4 Mg at 3.04 Å and 4 Sr at 3.58 Å [distorted cuboctahedron]", "Pt": "2 Mg at 2.62 Å, 2 Ti at 2.62 Å, 1 Pt at 2.73 Å and 4 Sr at 3.33 Å"}, "lowest_mixture_of_other_formulas": [{"formula": "SrMgPt", "space_group": "P4/nmm", "share_of_atoms": 0.6, "formation_energy_eV_per_atom": -0.798, "structure_is_from": "OQMD"}, {"formula": "TiPt", "space_group": "P2_1/m", "share_of_atoms": 0.4, "formation_energy_eV_per_atom": -1.005, "structure_is_by_analogy": true}], "energy_above_that_mixture_meV_per_atom": 63}, "structure": {"cell": {"a": 4.295, "c": 11.455}, "sites": [["Sr", "2a", 0, 0, 0], ["Mg", "2c", 0, 0.5, 0.25], ["Ti", "2d", 0, 0.5, 0.75], ["Pt", "4e", 0, 0, 0.381]], "relaxed_in": "r²SCAN", "before_relaxation": {"source": "a calculated one from the Alexandria database", "space_group": "I-4m2", "cell": {"a": 4.307, "c": 11.58}, "sites": [["Sr", "2a", 0, 0, 0], ["Mg", "2c", 0, 0.5, 0.25], ["Ti", "2d", 0, 0.5, 0.75], ["Pt", "4e", 0, 0, 0.3812]]}}, "notes_on_the_results": {"notes": ["The formation energy is relative to fcc Sr (ferromagnetic in r²SCAN, unlike the real metal; the moments lower that metal by about 8 meV per Sr atom), hcp Mg, ω-Ti (lower in r²SCAN than its usual form) and fcc Pt.", "This is the lowest state found from six collinear starts. The list's distances and energies, per Ti, are from rougher runs with fewer k-points, on the structure relaxed from parallel spins. With the two compared states relaxed and with the full k-points, the lowest of them loses its moments."]}, "run_times": {"relaxation_and_ground_state": ["The learned potential PET-MAD, first guess at the structure, which DFT may not use (5 atoms): 15 s on 4 vCPUs (Intel Xeon).", "Our DFT code, r²SCAN single point, 10 runs: from 6 s (5 atoms, 288 k-points, light settings) to 33 s (5 atoms, 864 k-points, spin-polarised) on 4 vCPUs, summing to 3.0 min.", "Our DFT code, r²SCAN single point (10 atoms, 144 k-points, spin-polarised, light settings): 26 s on 16 vCPUs (AMD EPYC).", "Our DFT code, r²SCAN relaxation (5 atoms, 400 k-points, 5 steps): 22 s on 4 vCPUs (Intel Xeon).", "Our DFT code, r²SCAN single point with band energies (5 atoms, 400 k-points, bands at 184 k-points): 37 s on 4 vCPUs (Intel Xeon).", "Our DFT code, r²SCAN single point with density of states (5 atoms, 243 k-points, 1,944-point k-mesh for the density of states): 20 s on 4 vCPUs (Intel Xeon).", "Our DFT code, r²SCAN+SOC single point with density of states (5 atoms, 243 k-points, 1,944-point k-mesh for the density of states): 15 s on 16 vCPUs (AMD EPYC).", "Together these used 29 vCPU-minutes."]}}